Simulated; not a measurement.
{"formula": "KV2SbO8", "space_group": "C2/m", "property": "refractive index and optical absorption", "method": {"name": "r²SCAN by independent particles, moved to HSE06's gap, without excitons, local fields, phonons or spin–orbit coupling", "program": "dft", "known_error": "In our tests on 54 crystals with direct gaps over 1.2 eV, it missed the refractive index measured below the gap by 3% on average, while Abbe numbers were about a quarter too high, and absorption near the edge was often only half the measured."}, "notes": ["If p, d or f levels of Sb form a band edge, spin–orbit coupling mixes them, which can brighten a weak or forbidden transition, though not one that parity forbids, and can shrink the spread between polarisations.", "The onsets share the error of HSE06's gap. In our tests on 35 oxides of early transition metals to which it gave over 4 eV, HSE06's gap was always wider than the measured one, mostly an edge of absorption, by 1.0 eV on average.", "Coordinates of k are in the reciprocal axes of the conventional cell.", "The remaining notes are on the crystal's structure and ground state.", "In a chromate or an alkali metal's vanadate, the gap in r²SCAN can be too wide, as four were by 15 to 23% in our tests."], "values": {"refractive_index_at_long_wavelengths": 1.84, "electronic_permittivity": 3.4, "refractive_index_at_589_nm": 1.89, "refractive_index_at_589_nm_by_polarisation": {"nearly perpendicular to the bc plane": 1.84, "along b": 1.86, "at 9° from c": 1.96}, "birefringence_at_long_wavelengths": 0.113, "birefringence_at_589_nm": 0.119, "abbe_number": 27, "onset_of_direct_absorption_at_1_per_μm_eV": 4.65, "onset_above_band_gap_eV": 0.3, "onset_of_direct_absorption_at_10_per_μm_eV": 5.1, "direct_absorption_at_589_nm_per_μm": 0, "efficiency_of_an_ideal_solar_cell_0.5_μm_thick_by_direct_absorption_percent": 0.0}, "structure": {"cell": {"a": 8.741, "b": 5.643, "c": 7.747, "beta": 93.69}, "sites": [["K", "2a", 0, 0, 0], ["V", "4i", 0.3715, 0, 0.7047], ["Sb", "2c", 0, 0, 0.5], ["O", "4i", 0.224, 0, 0.5466], ["O", "4i", 0.3117, 0, 0.8965], ["O", "8j", 0.0181, 0.2412, 0.3185]], "relaxed_in": "r²SCAN", "starting_structure": "a calculated one from the Alexandria database"}, "ground_state": {"method": "r²SCAN", "program": "dft", "energy_above_hull_meV_per_atom": 0, "magnetic_order": "none"}, "notes_on_the_results": {"notes": ["Every transition is moved up by 1.20 eV, which makes the least direct gap 4.65 eV, as in HSE06. The band gap in HSE06 is 4.34 eV, and without phonons nothing is absorbed between the two.", "The transition across r²SCAN's least direct gap, at a point near k = (1, 0.28, 0), is weak: its Kane energy 2|p|²/m is 0.23 eV, as a mean over polarisations. The first transition at that point whose mean Kane energy is 1 eV or more lies 1.49 eV higher.", "Some polarisation reaches 1 per μm at 4.65 eV, and at 4.98 eV all of them do, a spread of 0.33 eV. The first polarisation lies at 29° from c and the last along b, 90° apart.", "Up to 12 eV, the mean ε₂, smoothed by 0.1 eV, has 5 peaks, of which the lowest in energy and the most prominent are 4.3 at 6.0 eV, 4.7 at 7.3 eV, 4.3 at 8.3 eV and 4.8 at 9.3 eV."]}, "run_times": {"this_property": ["HSE06 single point with band energies (12 atoms, 30 k-points, bands at 7 k-points): 27 s on 16 vCPUs (Intel Xeon).", "r²SCAN single point with independent-particle optics (12 atoms, 96 k-points, 48-point k-mesh for the optics, 99 bands, k·p interpolation between the k-points): 90 s on 4 vCPUs (Intel Xeon).", "r²SCAN single point with independent-particle optics (12 atoms, 96 k-points, 1 k-point for the optics, 31 empty bands): 25 s on 4 vCPUs (Intel Xeon).", "Together these used 15 vCPU-minutes."]}}